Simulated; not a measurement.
{"formula": "Y8Te4SeS3", "space_group": "R-3m", "property": "electric field gradients and quadrupole couplings", "method": {"name": "r²SCAN+rVV10", "program": "dft", "known_error": "In our tests on 74 crystals, 83 quadrupole couplings of various elements lay typically 10% from the measured ones, and within 25% four times in five, though small ones can be far off."}, "notes": ["The gradients are for atoms at rest. Vzz is the tensor's principal value of largest size. A coupling is the size of eQVzz/h, for the isotope's tabulated quadrupole moment Q (Stone, IAEA, INDC(NDS)-0833, 2021). A site's number counts its element's sites in the structure's order.", "Spin–orbit coupling is left out, which can move the gradients at and beside Te. In our tests it moved some heavy elements' by next to nothing, and Bi's in Bi₂Se₃ by over half."], "caution": "Some of these results are doubtful; see the notes after them.", "structure": {"cell": {"a": 8.201, "c": 20.742}, "sites": [["Y", "6c", 0, 0, 0.2342], ["Y", "18h", 0.1617, 0.8383, 0.0981], ["Te", "3a", 0, 0, 0], ["Te", "9e", 0.5, 0, 0], ["Se", "3b", 0, 0, 0.5], ["S", "9d", 0.5, 0, 0.5]], "relaxed_in": "r²SCAN+rVV10", "starting_structure": "a calculated one from the Alexandria database"}, "values": {"sites": {"Y1": {"Vzz_1e21_V_per_m2": 0.18, "asymmetry": 0.0}, "Y2": {"Vzz_1e21_V_per_m2": -0.54, "asymmetry": 0.89}, "Te1": {"Vzz_1e21_V_per_m2": 6.46, "asymmetry": 0.0}, "Te2": {"Vzz_1e21_V_per_m2": 7.12, "asymmetry": 0.33}, "Se": {"Vzz_1e21_V_per_m2": -2.24, "asymmetry": 0.0}, "S": {"Vzz_1e21_V_per_m2": -0.68, "asymmetry": 0.48, "Vzz_axis": "along c", "isotope": "33S", "quadrupole_coupling_size_MHz": 1.14, "highest_NQR_line_MHz": 0.59}}}, "ground_state": {"method": "r²SCAN+rVV10", "program": "dft", "energy_above_hull_meV_per_atom": 40, "magnetic_order": "none"}, "notes_on_the_results": {"notes": ["By Löwdin's projections, S's p orbital along the axis of Vzz holds 1.57 electrons, and the two across it 1.54 each on average. These counts move charge from anions to cations, so they compare only between sites with like neighbours, and to about 0.03 electron. In our tests an imbalance of under 0.2 electron followed the gradient poorly.", "At Y1, Y2, Te1, Te2 and Se, a coarser mesh of k-points may change the gradient by up to a quarter, or by 0.04 × 10²¹ V/m² where it is small.", "Where the asymmetry is near 1, Vzz's sign and axis say little."]}, "run_times": {"this_property": ["r²SCAN+rVV10 single point with electric field gradients, 2 runs (16 atoms): 12 s (6×6×6 k-mesh) and 17 s (8×8×8 k-mesh) on 16 vCPUs (AMD EPYC).", "r²SCAN+rVV10 single point (16 atoms, 8×8×8 k-mesh): 16 s on 16 vCPUs (AMD EPYC).", "Together these used 12 vCPU-minutes."]}}